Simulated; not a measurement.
{"formula": "Ti4Nb2In3N3", "space_group": "C2/c", "property": "plasma frequency and Fermi velocity", "method": {"name": "r²SCAN", "program": "The DFT code and BoltzTraP2 26.3.1", "known_error": "In our tests on 28 metals, its plasma frequencies missed the measured ones by 13% in the median and were mostly too high, most of all in the magnets Fe and FeSn, at 1.7 and 2.6 times the measured."}, "notes": ["BoltzTraP2 interpolated the bands from 3472 irreducible k-points. The sums over the Fermi surface are at 300 K, without spin–orbit coupling. The plasma frequency is Drude's, unscreened. All electrons are taken to have one mean free path λ, which isn't calculated. Correlations that make electrons heavier are left out."], "structure": {"cell": {"a": 9.262, "b": 5.361, "c": 14.523, "beta": 102.22}, "sites": [["Ti", "8f", 0.1097, 0.0862, 0.0801], ["Ti", "8f", 0.2248, 0.0813, 0.4199], ["Nb", "8f", 0.054, 0.4187, 0.9181], ["In", "4e", 0, 0.9183, 0.25], ["In", "8f", 0.1683, 0.4146, 0.2513], ["N", "4c", 0.25, 0.25, 0], ["N", "8f", 0.088, 0.2367, 0.5]], "relaxed_in": "r²SCAN", "starting_structure": "a calculated one from the Open Quantum Materials Database"}, "values": {"plasma_frequency_eV": 2.97, "rms_fermi_velocity_1e5_m_per_s": 3.18, "resistivity_times_mean_free_path_1e-16_ohm_m2": 19.1, "lowest_plasma_frequency_eV": 2.16, "highest_plasma_frequency_eV": 3.31, "resistivity_times_mean_free_path_along_best_axis_1e-16_ohm_m2": 15.7, "resistivity_times_mean_free_path_along_worst_axis_1e-16_ohm_m2": 32.6}, "ground_state": {"method": "r²SCAN", "program": "dft", "energy_above_hull_meV_per_atom": 58, "magnetic_order": "none"}, "notes_on_the_results": {"notes": ["The plasma frequency is 3.31 eV at 2° from a, 3.29 along b and 2.16 at 2° from the normal to the ab plane, with a root mean square of 2.97. On their own k-mesh, these sums have 0.49 states per eV and atom at the Fermi level.", "The resistivity times λ is 15.7 × 10⁻¹⁶ Ω m² along b, 16.0 at 2° from a and 32.6 at 2° from the normal to the ab plane, with a harmonic mean of 19.1."]}, "run_times": {"this_property": ["r²SCAN single point with band energies, 11 runs (24 atoms, 144 k-points): from 30 s (bands at 64 k-points) to 4.5 min (bands at 1,214 k-points) on 16 vCPUs, summing to 22 min.", "BoltzTraP2, band interpolation and Boltzmann transport, 4 runs (24 atoms, 12 bands): from 3 s (64 irreducible k-points) to 7 s (1,214 irreducible k-points) on 4 vCPUs (Intel Xeon), summing to 19 s.", "BoltzTraP2, band interpolation and Boltzmann transport (24 atoms, 12 bands, 3,472 irreducible k-points): 41 s on 32 vCPUs (Intel Xeon).", "Together these used 6.2 vCPU-hours."]}}